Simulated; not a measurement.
{"formula": "Hf3InB", "space_group": "Pm-3m", "property": "optical response and colour of a metal", "method": {"name": "r²SCAN", "program": "dft", "known_error": "In our tests on 21 metals, its reflectance near 633 nm missed the measured one by 4 percentage points in the median, but by 19 to 28 in copper, TiN and AuAl₂, and in an earlier test by 38 in VN."}, "notes": ["The spectrum is that of independent particles, without local fields or spin–orbit coupling. The free electrons' damping isn't calculated, but taken as 0.1 eV. The transitions between bands are smeared by 0.1 eV, and their lifetimes, which would smooth peaks and dips, are left out.", "A reflectance is a flat surface's at normal incidence, and the colour is that of its mirror reflection in daylight. They and ε are means over polarisations. The film is free-standing and has that mean ε, and the sunlight is AM1.5G. The sphere is far smaller than the wavelength, and a value for a range is a mean over photon energy.", "The lowest plasmon is taken as the first energy at which ε₁ rises through zero with an ε₂ under 2, or under 5 if that zero is sharp. The strongest peak of energy loss can lie far higher."], "caution": "Some of these results are doubtful; see the notes after them.", "structure": {"cell": {"a": 4.585}, "sites": [["Hf", "3c", 0, 0.5, 0.5], ["In", "1a", 0, 0, 0], ["B", "1b", 0.5, 0.5, 0.5]], "relaxed_in": "r²SCAN", "starting_structure": "a calculated one from the Alexandria database"}, "values": {"unscreened_plasma_energy_of_free_electrons_eV": 3.67, "lowest_plasmon_eV": 0.77, "interband_onset_eV": null, "width_of_clear_window_above_plasmon_eV": 0.08, "reflectance_percent": {"450 nm": 55, "550 nm": 46, "633 nm": 47, "650 nm": 48}, "permittivity_at_633_nm": {"ε1": 16, "ε2": 18}, "interband_ε2": {"0.5 eV": 0.06, "0.75 eV": 0.38, "1 eV": 2.6, "1.25 eV": 7.0, "1.5 eV": 10, "2 eV": 18, "3 eV": 34, "5 eV": 7.2}, "colour_CIELAB": {"L*": 74, "a*": 4, "b*": -8, "C*": 9}, "sunlight_absorbed_by_an_opaque_piece_percent": 53, "daylight_through_a_10_nm_film_percent": 23, "absorption_of_a_small_sphere_in_water_um2_per_um3": {"400 to 700 nm": 6.6, "700 to 1350 nm": 2.5}, "mean_interband_ε2_from_800_to_2500_nm": 4.1}, "ground_state": {"method": "r²SCAN", "program": "dft", "energy_above_hull_meV_per_atom": 18, "magnetic_order": "none"}, "notes_on_the_results": {"notes": ["With the transitions between bands, the lowest plasmon lies at 0.77 eV, where the mean ε₁ rises through zero and ε₂, with the free electrons' part, is 3.4. With such a loss a zero counts only if its width is under a fifth of its energy, and this one's width is 0.10 eV, which depends on the assumed damping.", "Up to 8 eV, the mean ε₂ of the transitions between bands has local peaks of 34 at 2.9 eV and 9.4 at 4.8 eV. It is already over 1 at 0.3 eV, the lowest energy that is looked at, so no onset is given. But it falls under 1 higher up. Counting only energies below 5 eV, it stays there longest from 0.33 eV, and that stretch ends at 0.85 eV. It stays under 1 from the plasmon up to 0.85 eV, which is a clear window of 0.08 eV, less than the transitions are smeared by.", "Between 0.5 and 5 eV, a small sphere of it in water absorbs with its most prominent peak at 4.26 eV, where its cross-section for each volume is 70 μm² per μm³ and ε is −2.9 + 6.4i. The sphere's plasmon needs ε₁ near −3.5 and a small ε₂."]}, "run_times": {"this_property": ["r²SCAN single point with independent-particle optics (5 atoms, 686 k-points, 92 bands, k·p interpolation between the k-points): 23 s on 4 vCPUs (AMD EPYC)."]}}